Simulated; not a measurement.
{"formula": "Pb2V2O5(SeO3)2", "space_group": "P-1", "property": "the gap in a hybrid whose share of exact exchange follows the crystal's screening", "method": {"name": "a dielectric-dependent hybrid, starting from the crystal as relaxed in r²SCAN", "program": "dft", "run_in": "DD-r²SCANH with spin–orbit coupling", "in_general": "DD-r²SCANH is r²SCAN with a share 1/ε∞ of exact exchange at every range. Elements beyond Ni bring spin–orbit coupling, except beside some lanthanides. Zero-point motion, narrowing wide gaps by up to 1 eV, is omitted. Allowing for both, over 39 solids (Riemelmoser et al., 2026, Nat. Commun. 17, 8323) its mean error was 0.1 eV for gaps under 4.5 eV and 0.4 above. HSE06 rivals it only below 2 eV. The DFT code gives the permittivity and the levels, and our own scripts find the band edges among them.", "caveats": ["This hybrid has no fitted number, but its authors chose r²SCAN as its base by agreement with measured band gaps, and this crystal may have been among those compared."]}, "notes": ["The DFT code calculated the crystal as relaxed in r²SCAN, with no atom moved, in the dielectric-dependent hybrid DD-r²SCANH, which here is r²SCAN with 20.7% exact exchange at every range."], "structure": {"cell": {"a": 6.864, "b": 7.191, "c": 9.865, "alpha": 96.62, "beta": 93.55, "gamma": 95.54}, "sites": [["Pb", "2i", 0.1308, 0.4494, 0.2516], ["Pb", "2i", 0.1761, 0.1435, 0.8937], ["V", "2i", 0.333, 0.9433, 0.2474], ["V", "2i", 0.3403, 0.8387, 0.5507], ["Se", "2i", 0.3347, 0.661, 0.9525], ["Se", "2i", 0.3407, 0.4032, 0.5993], ["O", "2i", 0.119, 0.75, 0.9224], ["O", "2i", 0.1204, 0.7327, 0.532], ["O", "2i", 0.1345, 0.7827, 0.2253], ["O", "2i", 0.23, 0.3945, 0.7458], ["O", "2i", 0.2575, 0.1216, 0.1764], ["O", "2i", 0.2659, 0.471, 0.0364], ["O", "2i", 0.3328, 0.0226, 0.4328], ["O", "2i", 0.3666, 0.9745, 0.7078], ["O", "2i", 0.4472, 0.7008, 0.3709], ["O", "2i", 0.4512, 0.819, 0.0893], ["O", "2i", 0.4609, 0.6306, 0.6261]], "relaxed_in": "r²SCAN", "starting_structure": "a measured one from the Crystallography Open Database"}, "values": {"band_gap_by_DD-r²SCANH_in_eV": 4.21, "excess_of_the_least_direct_gap_over_the_band_gap_by_DD-r²SCANH_in_eV": 0.05, "electronic_permittivity_by_r²SCAN": 4.83}, "notes_on_the_results": {"notes": ["That share is the inverse of the electronic permittivity, which by perturbation theory in r²SCAN is 4.83, the mean of the principal values 4.31, 5.00 and 5.19.", "Band gap in DD-r²SCANH, with spin–orbit coupling: 4.21 eV, indirect, from a point near k = (0.34, 0.11, −0.43) to a point near k = (−0.38, 0.37, 0.33). The least direct gap is 4.26 eV, at a point near k = (0.45, 0.34, −0.57). Without the coupling the band gap is 4.24 eV. The change that the coupling makes was found on a coarser k-mesh. Here k is in the reciprocal axes of the conventional cell."]}, "run_times": {"this_calculation": ["r²SCAN DFPT permittivity and Born charges with their ground state (34 atoms, 36 k-points, further k-points of its own for the field's response): 26 s on 16 vCPUs (AMD EPYC).", "r²SCAN-based global hybrid single point with band energies (34 atoms, 24 k-points, bands at 7 k-points): 7.3 min on 32 vCPUs (AMD EPYC).", "r²SCAN-based global hybrid single point with band energies (34 atoms, 8 k-points, bands at 7 k-points): 7.4 min on 16 vCPUs (Intel Xeon).", "r²SCAN+SOC single point with band energies (34 atoms, 18 k-points, with a search for the band edges over many further k-points): 50 s on 16 vCPUs (AMD EPYC).", "r²SCAN-based global hybrid+SOC single point with band energies (34 atoms, 8 k-points, bands at 4 k-points): 26 min on 32 vCPUs (Intel Xeon).", "Together these used 20 vCPU-hours."]}}